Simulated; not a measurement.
{"formula": "CsGaBr3", "space_group": "P2_1/c", "property": "band gap", "method": {"name": "HSE06, without phonons or spin–orbit coupling, but for the values that name the coupling", "program": "dft"}, "notes": ["HSE06's band edges were sought on its k-mesh, at points where the ground state's bands lie at or near their edges, and where its own levels pointed to a narrower gap. So a place that symmetry doesn't fix is usually taken from those bands, and is only rough.", "Coordinates of k are in the reciprocal axes of the conventional cell."], "values": {"band_gap_eV": 4.29, "gap_type": "indirect, but nearly direct", "valence_top_at": "near k = (0.04, 0.44, −0.05)", "conduction_bottom_at": "zone-boundary point k = (0, 0.5, 0.5)", "least_direct_gap_eV": 4.31, "least_direct_gap_at": "near k = (0.01, 0.42, 0.22)", "band_gap_with_spin_orbit_eV": 4.26}, "structure": {"cell": {"a": 7.57, "b": 8.311, "c": 13.777, "beta": 121.57}, "sites": [["Cs", "4e", 0.2141, 0.0943, 0.2556], ["Ga", "4e", 0.0917, 0.6159, 0.0526], ["Br", "4e", 0.1439, 0.177, 0.9653], ["Br", "4e", 0.3034, 0.726, 0.9883], ["Br", "4e", 0.3085, 0.5631, 0.2524]], "relaxed_in": "r²SCAN+rVV10", "starting_structure": "a guess, made by putting other elements into another crystal's structure, and relaxing or resizing it with learned potentials"}, "ground_state": {"method": "r²SCAN+rVV10", "program": "dft", "energy_above_hull_meV_per_atom": 0, "band_gap_eV": 3.67, "magnetic_order": "none"}, "notes_on_the_results": {"notes": ["At their nearest, the two edges' k-points lie 0.27 Å⁻¹ apart.", "The gap with spin–orbit coupling is HSE06's, less the 0.03 eV that the coupling takes from the gap in r²SCAN on this structure."], "on_the_method": {"known_error": "In our tests on ten ionic halides to which it gave 4 to 6 eV, HSE06 was 1.1 to 2.6 eV narrower than the measured band gap."}}, "run_times": {"this_property": ["HSE06 single point with band energies (20 atoms, 8 k-points, bands at 6 k-points): 35 s on 32 vCPUs (Intel Xeon).", "r²SCAN single point (20 atoms, 18 k-points): 23 s on 4 vCPUs (Intel Xeon).", "r²SCAN single point (20 atoms, 60 k-points): 9 s on 16 vCPUs (AMD EPYC).", "r²SCAN single point with band energies, 4 runs (20 atoms, 18 k-points): from 12 s (bands at 34 k-points) to 18 s (bands at 57 k-points) on 16 vCPUs (AMD EPYC), summing to 60 s.", "r²SCAN+SOC single point with band energies (20 atoms, 18 k-points, with a search for the band edges over many further k-points): 22 s on 16 vCPUs (AMD EPYC).", "Together these used 44 vCPU-minutes.", "Of these, the runs added for a study of the band edges with spin–orbit coupling (methods run: r²SCAN, r²SCAN+SOC) used 26 vCPU-minutes.", "A calculation may also rest on runs that weren't added for it."]}}